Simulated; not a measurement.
{"formula": "Cs8I3Br4", "space_group": "C2/m", "property": "band gap", "method": {"name": "HSE06, without phonons or spin–orbit coupling, but for the values that name the coupling", "program": "dft", "known_error": "We have no test on such magnets, and in our tests on 44 magnetic insulators of 3d metals HSE06 missed the measured gap by 0.7 eV on average."}, "notes": ["Whether the gap is direct is judged in the zone of the magnetic cell, which is twice as large as the crystal's primitive cell and folds its bands.", "That is with the moments along c, and is only an estimate, since a magnet's band edges may be other states in the two methods.", "The remaining notes are on the crystal's structure and ground state.", "r²SCAN+rVV10 can choose the wrong magnetic order, or give one to a crystal that really has none."], "structure": {"cell": {"a": 14.897, "b": 14.902, "c": 10.546, "beta": 135}, "sites": [["Cs", "4g", 0, 0.2561, 0], ["Cs", "4h", 0, 0.2534, 0.5], ["Cs", "4i", 0.2586, 0, 0.5115], ["Cs", "4i", 0.2606, 0, 0.0086], ["I", "2a", 0, 0, 0], ["I", "4e", 0.25, 0.25, 0], ["Br", "2b", 0, 0.5, 0], ["Br", "2d", 0, 0.5, 0.5], ["Br", "4f", 0.25, 0.25, 0.5]], "relaxed_in": "r²SCAN+rVV10", "starting_structure": "a calculated one from the Alexandria database"}, "values": {"band_gap_eV": 0.49, "gap_type": "indirect", "least_direct_gap_eV": 0.68, "band_gap_with_spin_orbit_eV": 0.49}, "ground_state": {"method": "r²SCAN+rVV10", "program": "dft", "energy_above_hull_meV_per_atom": 63, "band_gap_eV": 0.48, "band_gap_with_spin_orbit_eV": 0.48, "magnetic_order": "antiferromagnetic"}, "notes_on_the_results": {"notes": ["Spin–orbit coupling doesn't change the gap in r²SCAN+rVV10 on this structure, and so is taken not to change HSE06's.", "The remaining notes are on the crystal's structure and ground state.", "Each spin is spread over several atoms or lies between them. The spin density's absolute value adds up to 0.95 μB per formula unit, and the moments within atomic spheres, without their signs, to 0.10. The state that counts as parallel spins has a net moment of 1.00 μB per formula unit."]}, "run_times": {"this_property": ["HSE06 single point with band energies (30 atoms, 4 k-points, bands at 4 k-points, spin-polarised): 5.4 min on 32 vCPUs (Intel Xeon)."]}}